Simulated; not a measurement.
{"formula": "CrPd6Ga", "space_group": "P4/mmm", "property": "relaxed structure and formation energy", "method": {"name": "r²SCAN", "program": "dft", "known_error": "On magnetic metals in our tests, it missed measured formation enthalpies by 0.08 eV per atom and volumes by 2% on average. Its competing phases and elements may have used any of our builds. Put on one zero, their energies agreed within 0.13 meV per atom in nine of ten, but about one magnetic run in fifty ended in another state."}, "notes": ["A learned potential took the relaxation's first steps, and DFT finished it. No distortion of lower symmetry was looked for, except any that an order of spins or orbitals brings, so the crystal may be unstable against one.", "The hull is built from a list of measured and predicted phases of these elements, in the same method. Most of those were relaxed by a learned potential and then loosely by DFT, which in a few left the potential's cell as it was.", "In our tests the cohesive energies of 22 transition metals missed by 0.4 eV per atom on average, and a compound carries its elements' errors in proportion.", "The states at the Fermi level are averaged over about 0.1 eV.", "A label such as Pd1 counts that element's sites, in the structure's order.", "Our list of phases has no other structure of this formula, so none was compared.", "r²SCAN puts the magnetic metals Cr, Fe and Co too low in energy beside many of their compounds, so one that has been made can seem unstable, most of all where that element is among its competing phases. In our tests, the formation energies of CoSb, Co₂P, Zr₂Co, HfCo₂, FeGe, FeSi and Cr₃Si lay about 0.1 to 0.2 eV per atom above measured ones, but those of Pt's alloys with Cr or Fe (CrPt₃, FePt, FePt₃ and Fe₃Pt) lay about as far below.", "r²SCAN can give a metal moments that are too large, or that the real one lacks, and can choose the wrong order."], "structure": {"cell": {"a": 3.894, "c": 7.736}, "sites": [["Cr", "1a", 0, 0, 0], ["Pd", "1c", 0.5, 0.5, 0], ["Pd", "1d", 0.5, 0.5, 0.5], ["Pd", "4i", 0, 0.5, 0.2513], ["Ga", "1b", 0, 0, 0.5]], "relaxed_in": "r²SCAN", "before_relaxation": {"source": "a calculated one from the Alexandria database", "space_group": "P4/mmm", "cell": {"a": 3.919, "c": 7.804}, "sites": [["Cr", "1a", 0, 0, 0], ["Pd", "1c", 0.5, 0.5, 0], ["Pd", "1d", 0.5, 0.5, 0.5], ["Pd", "4i", 0, 0.5, 0.2489], ["Ga", "1b", 0, 0, 0.5]]}}, "values": {"formation_energy_eV_per_atom": -0.304, "energy_above_hull_meV_per_atom": 29, "cohesive_energy_eV_per_atom": 4.17, "band_gap_eV": 0.0, "states_at_fermi_level_per_eV_per_atom": 0.96, "unenhanced_sommerfeld_coefficient_mJ_per_K2_per_mol_of_atoms": 2.26, "density_g_per_cm3": 10.76, "volume_Å3_per_atom": 14.67, "magnetic_order": "antiferromagnetic", "kind_of_order_is_decided_in_this_method": true, "net_moment_μB_per_formula_unit": 0.0, "dimensions_of_bonding": 3, "is_polar": false, "nearest_neighbours_Å": {"Pd–Ga": 2.74, "Pd–Pd": 2.74, "Cr–Pd": 2.75}, "neighbours": {"Cr": "12 Pd at 2.75 Å [cuboctahedron]", "Pd1": "8 Pd at 2.75 Å and 4 Cr at 2.75 Å [cuboctahedron]", "Pd2": "8 Pd at 2.74 Å and 4 Ga at 2.75 Å [cuboctahedron]", "Pd3": "8 Pd (2 at 2.74 and 6 at 2.75 Å), 2 Ga at 2.74 Å and 2 Cr at 2.75 Å [cuboctahedron]", "Ga": "12 Pd (8 at 2.74 and 4 at 2.75 Å) [cuboctahedron]"}, "shortest_distances_of_other_pairs_Å": {"Cr–Ga": 3.87, "Cr–Cr": 3.89, "Ga–Ga": 3.89}, "lowest_mixture_of_other_formulas": [{"formula": "CrPd3", "space_group": "Pm-3m", "share_of_atoms": 0.5, "formation_energy_eV_per_atom": -0.161, "structure_is_from": "the Materials Project"}, {"formula": "Pd13Ga5", "space_group": "C2/m", "share_of_atoms": 0.375, "formation_energy_eV_per_atom": -0.558, "structure_is_from": "the Materials Project"}, {"formula": "Pd5Ga", "space_group": "Pnma", "share_of_atoms": 0.125, "formation_energy_eV_per_atom": -0.351, "structure_is_by_analogy": true}], "energy_above_that_mixture_meV_per_atom": 29}, "notes_on_the_results": {"notes": ["The formation energy is relative to antiferromagnetic bcc Cr, fcc Pd (ferromagnetic in r²SCAN, unlike the real metal; the moments lower that metal by about 10 meV per Pd atom) and α-Ga."]}, "run_times": {"relaxation_and_ground_state": ["The learned potential PET-OMat, first guess at the structure, which DFT may not use (8 atoms): 10 s on 4 vCPUs (AMD EPYC).", "r²SCAN single point, 9 runs (spin-polarised): from 11 s (8 atoms, 72 k-points) to 39 s (8 atoms, 810 k-points) on 4 vCPUs (AMD EPYC), summing to 4.0 min.", "r²SCAN single point, 3 runs (16 atoms, spin-polarised): from 12 s (192 k-points, light settings) to 19 s (392 k-points) on 16 vCPUs (AMD EPYC), summing to 48 s.", "r²SCAN relaxation (8 atoms, 300 k-points, spin-polarised, 5 steps): 11 s on 16 vCPUs (AMD EPYC).", "r²SCAN single point with band energies (16 atoms, 392 k-points, bands at 100 k-points, spin-polarised): 33 s on 16 vCPUs (AMD EPYC).", "Together these used 41 vCPU-minutes."]}}